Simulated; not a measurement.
{"material": "amorphous Al₈₂Ti₁₃Ta₅ oxide", "nominal_atomic_percent": {"Al": 31.36, "O": 61.76, "Ta": 1.91, "Ti": 4.97}, "how_its_cells_were_made": "The learned potential PET-MAD-S 1.6 cooled 6 melts of about 102 atoms (starting temperature 2900 to 3200 K) at 65 to 71 K/ps, with its pressure corrected to DFT's, to 45% of their starting temperature, and then to 300 K in a few ps. VASP, in r²SCAN+rVV10 without spin, then relaxed each glass's atoms and volume at 0 K. Springs kept the hot anions from pairing. So fast a quench leaves more disorder than a real glass has, and the composition may really crystallise or unmix.", "cell": "Number 6 of 6. One cell's values scatter about the glass's.", "atoms_in_the_cell": {"Al": 32, "O": 63, "Ta": 2, "Ti": 5}, "structure": {"method": "A learned potential's quench, last relaxed in r²SCAN+rVV10 by our DFT code.", "cubic_cell_side_angstrom": 10.466, "positions_angstrom": {"Al": [[1.84, 7.05, 5.11], [7.91, 1.2, 3.19], [6.32, 7.29, 4.28], [0.35, 1.89, 3.97], [3.43, 8.63, 10.31], [0.84, 8.54, 9.81], [5.58, 9.83, 1.95], [3.65, 3.54, 8.32], [10.04, 2.34, 7.09], [8.14, 4.27, 2.53], [9.66, 6.13, 0.59], [6.18, 8.81, 9.43], [8.1, 10.32, 6.16], [8.82, 5.18, 8.22], [5.58, 4.84, 6.12], [6.03, 2.16, 7.16], [0.89, 4.03, 9.43], [3.65, 9.19, 4.17], [10.37, 7.79, 6.9], [1.26, 7.59, 2.33], [7.23, 7.28, 7.09], [8.56, 8.92, 3.2], [7.97, 1.11, 9.0], [5.28, 4.89, 1.96], [3.37, 3.15, 0.54], [0.82, 10.13, 6.03], [9.48, 6.59, 4.26], [8.71, 9.12, 0.06], [0.82, 4.3, 1.97], [8.41, 3.6, 5.28], [6.8, 7.0, 1.51], [9.75, 1.94, 1.11]], "O": [[5.01, 9.2, 0.34], [9.78, 2.35, 5.31], [10.26, 9.99, 9.5], [7.09, 8.91, 6.58], [1.48, 8.57, 6.12], [3.0, 6.54, 6.34], [0.84, 1.39, 0.55], [9.67, 9.43, 6.4], [6.59, 8.46, 2.64], [0.11, 2.59, 8.8], [1.9, 5.58, 3.94], [5.04, 8.33, 4.94], [1.03, 0.97, 7.24], [4.14, 10.01, 2.79], [0.6, 6.01, 1.69], [7.68, 2.88, 3.71], [4.7, 4.93, 7.65], [4.26, 2.36, 7.08], [7.58, 9.93, 9.32], [2.34, 9.73, 9.38], [4.44, 4.07, 9.89], [1.96, 8.22, 0.82], [6.75, 3.5, 6.21], [0.14, 6.59, 5.6], [6.6, 3.72, 1.51], [8.89, 4.94, 4.1], [8.08, 7.62, 4.39], [7.23, 4.96, 8.95], [9.98, 5.15, 9.59], [2.75, 2.23, 9.33], [1.72, 3.92, 0.5], [3.74, 4.08, 2.16], [2.13, 4.61, 8.32], [6.53, 6.27, 5.85], [3.64, 7.15, 9.33], [6.12, 7.26, 8.45], [7.31, 7.94, 0.13], [1.33, 3.09, 3.12], [8.63, 1.21, 7.37], [1.38, 0.67, 4.69], [5.49, 6.09, 0.65], [8.8, 9.72, 1.68], [1.0, 7.42, 8.37], [9.64, 3.71, 1.58], [3.81, 2.14, 4.2], [8.86, 6.85, 7.56], [8.25, 5.91, 1.62], [5.01, 9.56, 8.2], [2.38, 8.03, 3.67], [2.11, 3.25, 5.69], [10.17, 7.9, 3.18], [8.35, 1.8, 0.09], [4.57, 1.84, 0.77], [9.64, 1.41, 2.76], [6.1, 6.0, 3.05], [9.22, 4.01, 6.98], [4.51, 4.72, 4.79], [6.35, 0.72, 6.22], [3.63, 10.23, 5.68], [9.88, 7.75, 0.04], [6.63, 0.85, 1.95], [6.42, 2.0, 8.91], [8.14, 10.34, 4.33]], "Ta": [[2.95, 4.02, 4.12], [1.31, 0.91, 9.28]], "Ti": [[6.26, 2.16, 0.54], [5.6, 5.62, 9.27], [3.05, 1.62, 5.64], [5.28, 9.65, 6.49], [2.58, 6.44, 8.03]]}}, "density": {"method": "The volume that VASP's r²SCAN+rVV10 gave after the learned potential's quench.", "known_error": "It was 4% from the measured density (root mean square) in 45 oxide glasses and dense films.", "g_per_cm3": 3.58}, "thermal_conductivity": {"method": "Calculated by the harmonic theory of Allen and Feldman, in r²SCAN+rVV10 without spin, by our plane-wave PAW DFT code. That relaxed the cell's atoms again at its volume, to 0.003 eV/Å, and found its force constants by perturbation theory, at 500 eV and Γ. They were interpolated to 4×4×4 wavevectors, with the long-ranged forces of the Born charges. A mode's diffusivity sums its couplings to the others by the heat flux, and we gave that sum's delta function a Gaussian's standard deviation of 1.5 meV, which is four spacings of the lower half of the modes. The modes have Bose–Einstein statistics, and the structure is frozen at every temperature. Anharmonicity, the long free paths of sound waves, any electrons' heat and a film's interfaces are left out.", "known_error": "It usually reads low, and it failed its check on films. For about 55 bulk oxide glasses at room temperature, it gave a median 0.8 of the measured value, and 0.65 to 1.1 for eight in ten. About a quarter of those were measured as diffusivities, which we multiplied by our own heat capacities. For 19 oxide and nitride films the median was 0.8 too, but that range was 0.5 to 1.6, and it predicted the changes between one laboratory's films no better than assuming none. In–Zn and In–Ga–Zn oxides read 0.45 to 0.75, and no oxide of Hf or Zr could be checked. Other temperatures are nearly unchecked, and the cold values can be much lower still, as Si₃N₄'s was at 100 K.", "at_300_k_w_per_m_k": 1.28, "along_x_y_and_z_at_300_k_w_per_m_k": [1.24, 1.24, 1.36], "by_temperature_w_per_m_k": {"100 K": 0.494, "150 K": 0.779, "200 K": 0.998, "250 K": 1.16, "300 K": 1.28, "400 K": 1.44, "500 K": 1.52, "600 K": 1.58}}, "dielectric_response": {"method": "Perturbation theory in r²SCAN+rVV10 by our DFT code, on a shifted 2×2×2 mesh, with the ions' part from the harmonic modes at Γ. One soft mode can dominate that part in a cell.", "known_error": "These weren't themselves checked against measurements. In 356 oxide cells both constants were a median 2% above those of a method in VASP, whose static constant erred by about 25% against measured oxides. That one was 1.6 to 1.8 times too high for five of nine films with much La or Zr, and only 0.4 to 0.6 of the four highest measured constants, those of Nb₂O₅, SrTa₂O₆, LaLuO₃ and a bismuth borate.", "electronic_dielectric_constant": 3.14, "static_dielectric_constant": 9.46, "mean_born_charges_e": {"Al": 2.88, "O": -1.94, "Ta": 5.37, "Ti": 3.89}}, "run_times": ["r²SCAN+rVV10 relaxation, perturbation theory with a field and Allen–Feldman sums in our DFT code (102 atoms): 418 s on 16 vCPUs (AMD EPYC)."]}